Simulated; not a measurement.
{"material": "amorphous SiO₂/largely crystalline HfO₂ with an oxide layer of 75% Ho and 25% Ge", "family": "dipole layers between amorphous silica and largely crystalline hafnia", "design": {"dopant": "Ho", "codopant": "Ge", "share": 25}, "added_cations_1e14_per_cm2": {"Ge": 1.81, "Ho": 5.44}, "method": "Learned potentials made this structure. NEP89 quenched the two films, and PET-MAD relaxed them, and then, with every mass set to 25 u, melted the middle of the stack at 5000 K, held it at 3200 K for 4.5 ps, cooled it to 1400 K in 9 ps and then to 100 K, and relaxed it. r²SCAN in our DFT code at 500 eV (PAW, Γ point, dipole correction) then relaxed it for up to 12 steps, towards 0.12 eV/Å. Atoms tagged 0 stayed where the potentials put them, and those tagged 2 moved as one body. The undoped stacks' and crystalline oxides' values were calculated beforehand in our DFT code, with the same PAW files. A threshold shift is the vacuum step of a blank, which is the same stack with a layer of HfO₂, less this stack's. The learned potential is poor for open 4f shells, so it melted Y in place of Ho, and only the DFT relaxation tells the two apart. There Ho is trivalent, with its 4f electrons held in the core, so their levels are left out of the gap.", "check_against_measurements": "This method missed its check: for six elements, differences between mean shifts were 0.32 V off, where 0.25 was allowed and predicting no change gives 0.44. That supports a large change's direction, and not its size. The other quantities are unchecked. No measured shift was compared for Ge. No measured shift was compared for Ho.", "limits": "There is no silicon channel, gate metal or fixed charge, and the layer was put at the interface by hand. The potentials have no explicit long-range electrostatics. PET-MAD's energies favour large dipoles more than r²SCAN's do, so it probably exaggerates differences between layers. The slab's free faces can set its gap. The melt's height is fixed by an assumed volume for each oxide, which the added thickness mostly repeats.", "note": "This is one small glass. Its step scatters from glass to glass by 0.6 to 1.2 V, depending on the layer, so only the mean of many is a prediction. A state's shares are as our DFT code divides it among the atoms, and another division would give other shares.", "caution": "Some of these results are doubtful; see the notes after them.", "zero_of_the_shifts": "The blank only adds HfO₂ to HfO₂, which should shift nothing, yet its vacuum step lies 0.26 ± 0.05 V from that of the stack with no layer, for an unknown cause. So the zero of these shifts is unsure by about that much, and those from the blank were mostly more negative than the measured ones.", "threshold_shift_of_all_cells_V": {"mean": -0.332, "standard_error": 0.077, "cells": 127, "mean_from_the_stack_with_no_layer": -0.067}, "r2SCAN": {"vacuum_step_hafnia_less_silica_eV": -0.164, "slab_gap_eV": 3.61, "highest_filled_state_shares": {"O": 0.94, "Si": 0.0, "Hf": 0.06, "Ge": 0.0, "Ho": 0.0}, "lowest_empty_state_shares": {"O": 0.59, "Si": 0.37, "Hf": 0.01, "Ge": 0.0, "Ho": 0.03}, "threshold_shift_V": -1.694, "largest_force_left_eV_per_angstrom": 0.063, "dopants": {"Ge": {"effective_coordination_number": 3.94, "oxygen_bond_angstrom": 1.762, "share_of_its_oxygens_on_Si": 0.0, "share_of_its_oxygens_on_Hf": 0.62}, "Ho": {"effective_coordination_number": 4.9, "oxygen_bond_angstrom": 2.226, "share_of_its_oxygens_on_Si": 0.27, "share_of_its_oxygens_on_Hf": 0.58}}, "Si_O_Si_bridges": 44, "oxygens_on_one_Si": 7, "O_O_bonds": 0}, "structure_from_the_learned_potentials": {"cell_angstrom": [10.5, 10.5, 29.0], "elements": "O O Si O Si O O O O O Si Si O O O O O O O Si O O Si O O O O O Si O O O O Si O Si O Si O O Si O O O Si O O O Si O Si Si Si Si Si O O O O O O O O O Si Si Si Si O Si O Si Hf O O O Hf Hf O O O O O O Hf Hf O O O O O O O O O O O O O O O Hf Hf O O Hf Hf O O Hf Hf O O O Hf O O Hf Hf Hf O Hf O O O O O Hf O O Hf Hf O Hf O O O O Hf Hf O O Hf Hf O Ge O Ho O O Ho O O O O O O Ho O Ho Ge Ho O Ho O", "tags": "000100110111100000111011001101010000010101100100101111111100111110000000112212212121222121111221222222112111122221221122112121122211211112121112111111111111111111111", "positions_angstrom": [[3.497, 2.172, 6.173], [4.709, 10.22, 8.5], [0.591, 2.062, 8.535], [7.386, 2.494, 9.265], [2.102, 1.363, 6.183], [1.678, 7.81, 5.075], [0.634, 1.976, 10.134], [3.541, 3.719, 11.55], [9.574, 1.588, 8.191], [8.621, 0.259, 10.339], [7.1, 4.038, 9.604], [9.562, 5.144, 11.253], [6.01, 4.111, 10.787], [1.025, 2.388, 5.518], [9.637, 4.157, 6.266], [4.038, 8.484, 5.727], [7.383, 0.137, 8.142], [5.687, 0.768, 6.333], [4.494, 8.463, 10.79], [4.723, 4.813, 11.433], [10.064, 6.436, 10.389], [10.448, 8.305, 8.808], [4.703, 1.023, 9.516], [8.495, 4.55, 10.166], [1.365, 6.654, 7.456], [8.922, 6.267, 7.887], [8.127, 8.13, 9.74], [2.301, 7.727, 9.724], [2.509, 8.99, 5.833], [8.763, 8.813, 12.276], [2.26, 10.498, 5.308], [3.336, 1.31, 10.331], [4.19, 7.248, 8.104], [8.236, 1.189, 9.01], [9.948, 6.637, 5.54], [6.011, 10.142, 7.474], [7.526, 5.428, 5.846], [3.878, 7.376, 9.732], [5.747, 3.474, 6.248], [4.204, 7.574, 13.364], [4.978, 2.168, 6.788], [6.473, 7.189, 14.472], [0.345, 4.177, 11.421], [4.911, 2.234, 8.431], [9.001, 5.64, 6.395], [5.614, 9.759, 12.748], [5.216, 6.1, 6.208], [1.629, 1.094, 7.732], [0.397, 2.568, 11.652], [0.963, 3.523, 7.895], [4.279, 8.861, 12.376], [9.355, 7.168, 9.152], [5.814, 0.859, 12.421], [3.238, 2.136, 11.718], [5.084, 6.438, 14.145], [4.231, 5.971, 10.442], [5.039, 5.187, 13.009], [1.792, 2.066, 12.389], [6.573, 4.87, 8.301], [2.074, 9.091, 7.386], [8.88, 5.547, 12.621], [5.792, 0.92, 10.744], [2.387, 1.969, 15.176], [4.363, 1.666, 12.844], [8.514, 9.255, 10.824], [6.244, 4.941, 6.694], [4.938, 7.596, 6.736], [1.471, 7.997, 8.381], [6.199, 8.6, 7.008], [1.042, 6.544, 5.857], [1.518, 5.007, 5.573], [0.704, 3.779, 6.293], [9.673, 8.931, 19.782], [4.732, 7.88, 19.663], [6.332, 6.486, 22.11], [9.832, 3.963, 21.92], [6.155, 3.675, 19.868], [8.081, 5.37, 22.402], [8.077, 9.249, 23.856], [7.914, 7.878, 19.873], [6.331, 3.961, 21.918], [7.951, 5.153, 20.24], [2.831, 6.485, 22.111], [6.301, 10.325, 18.04], [4.58, 5.371, 22.402], [1.08, 0.123, 22.388], [8.084, 6.81, 23.922], [9.681, 10.156, 18.209], [9.83, 1.242, 22.102], [10.095, 1.008, 15.772], [6.489, 7.343, 17.592], [9.723, 7.556, 18.079], [4.556, 10.366, 20.37], [4.578, 9.25, 23.859], [4.581, 6.81, 23.925], [0.805, 5.283, 20.201], [6.328, 9.214, 21.906], [4.579, 3.996, 23.871], [9.831, 6.488, 22.1], [4.579, 1.555, 23.916], [9.831, 9.216, 21.904], [6.332, 7.96, 23.492], [2.913, 0.102, 14.628], [4.616, 10.435, 15.72], [2.831, 9.211, 21.905], [8.035, 6.31, 18.559], [9.847, 3.74, 19.782], [9.98, 2.365, 18.18], [2.462, 2.015, 17.85], [1.08, 5.371, 22.4], [9.831, 7.958, 23.487], [1.082, 3.997, 23.872], [1.08, 1.554, 23.918], [0.963, 8.019, 19.902], [2.831, 7.96, 23.493], [2.83, 1.237, 22.1], [3.028, 9.782, 12.768], [4.516, 1.06, 17.526], [9.831, 2.704, 23.5], [6.33, 2.703, 23.498], [1.447, 0.036, 20.23], [2.524, 1.68, 19.828], [8.079, 3.996, 23.874], [1.692, 9.487, 15.485], [2.829, 3.961, 21.917], [2.679, 7.232, 18.277], [7.346, 1.971, 16.878], [4.579, 0.121, 22.386], [1.076, 6.809, 23.922], [6.33, 1.238, 22.104], [8.339, 1.162, 18.443], [0.79, 2.338, 16.573], [8.08, 1.554, 23.92], [2.878, 8.872, 19.69], [3.303, 10.159, 18.223], [7.985, 2.614, 19.782], [9.589, 5.059, 18.234], [1.079, 9.249, 23.858], [0.867, 6.32, 18.55], [8.08, 0.124, 22.387], [8.062, 10.432, 20.21], [4.818, 5.128, 20.084], [6.199, 9.202, 19.797], [2.83, 2.703, 23.496], [4.84, 2.28, 19.218], [6.53, 3.499, 16.487], [4.854, 2.903, 16.37], [6.39, 8.941, 16.051], [1.994, 4.971, 14.252], [8.35, 8.977, 15.368], [8.681, 2.312, 14.405], [1.025, 2.712, 20.236], [1.495, 5.03, 17.006], [6.533, 4.595, 17.945], [4.514, 5.753, 15.49], [9.681, 2.098, 12.526], [7.289, 4.022, 15.061], [8.594, 7.231, 13.89], [6.988, 1.457, 13.254], [10.254, 9.199, 16.297], [0.735, 5.258, 15.395], [3.665, 3.784, 14.622], [10.287, 6.735, 15.267], [4.582, 6.225, 18.161], [10.322, 3.7, 15.39]]}, "structure_after_r2SCAN": {"cell_angstrom": [10.5, 10.5, 29.0], "elements": "O O Si O Si O O O O O Si Si O O O O O O O Si O O Si O O O O O Si O O O O Si O Si O Si O O Si O O O Si O O O Si O Si Si Si Si Si O O O O O O O O O Si Si Si Si O Si O Si Hf O O O Hf Hf O O O O O O Hf Hf O O O O O O O O O O O O O O O Hf Hf O O Hf Hf O O Hf Hf O O O Hf O O Hf Hf Hf O Hf O O O O O Hf O O Hf Hf O Hf O O O O Hf Hf O O Hf Hf O Ge O Ho O O Ho O O O O O O Ho O Ho Ge Ho O Ho O", "tags": "000100110111100000111011001101010000010101100100101111111100111110000000112212212121222121111221222222112111122221221122112121122211211112121112111111111111111111111", "positions_angstrom": [[3.497, 2.172, 6.173], [4.709, 10.22, 8.5], [0.591, 2.062, 8.535], [7.379, 2.488, 9.274], [2.102, 1.363, 6.183], [1.678, 7.81, 5.075], [0.643, 1.967, 10.117], [3.397, 3.702, 11.422], [9.574, 1.588, 8.191], [8.589, 0.243, 10.33], [7.063, 4.028, 9.613], [9.535, 5.158, 11.242], [5.921, 4.079, 10.755], [1.025, 2.388, 5.518], [9.637, 4.157, 6.266], [4.038, 8.484, 5.727], [7.383, 0.137, 8.142], [5.687, 0.768, 6.333], [4.561, 8.425, 10.718], [4.598, 4.782, 11.323], [10.025, 6.453, 10.382], [10.448, 8.305, 8.808], [4.662, 1.018, 9.489], [8.432, 4.575, 10.184], [1.365, 6.654, 7.456], [8.922, 6.267, 7.887], [8.086, 8.139, 9.66], [2.296, 7.756, 9.725], [2.509, 8.99, 5.833], [8.582, 8.744, 12.227], [2.26, 10.498, 5.308], [3.25, 1.307, 10.208], [4.19, 7.248, 8.104], [8.236, 1.189, 9.01], [9.948, 6.637, 5.54], [6.011, 10.142, 7.474], [7.526, 5.428, 5.846], [3.861, 7.37, 9.701], [5.747, 3.474, 6.248], [3.881, 7.628, 13.201], [4.978, 2.168, 6.788], [6.162, 7.284, 14.251], [0.317, 4.177, 11.346], [4.911, 2.234, 8.431], [9.001, 5.64, 6.395], [5.448, 9.761, 12.763], [5.216, 6.1, 6.208], [1.629, 1.094, 7.732], [0.305, 2.576, 11.6], [0.963, 3.523, 7.895], [4.129, 8.904, 12.239], [9.34, 7.185, 9.138], [5.663, 0.852, 12.395], [3.123, 2.116, 11.588], [4.788, 6.514, 13.976], [4.139, 5.921, 10.318], [4.807, 5.24, 12.873], [1.704, 2.023, 12.344], [6.573, 4.87, 8.301], [2.074, 9.091, 7.386], [8.861, 5.53, 12.612], [5.713, 0.888, 10.727], [2.145, 2.143, 14.963], [4.228, 1.691, 12.731], [8.424, 9.237, 10.786], [6.244, 4.941, 6.694], [4.938, 7.596, 6.736], [1.471, 7.997, 8.381], [6.199, 8.6, 7.008], [1.042, 6.544, 5.857], [1.518, 5.007, 5.573], [0.704, 3.779, 6.293], [9.253, 9.109, 19.308], [4.286, 8.072, 19.195], [5.911, 6.634, 21.612], [9.411, 4.111, 21.422], [5.767, 3.876, 19.382], [7.661, 5.519, 21.904], [7.656, 9.398, 23.358], [7.488, 8.059, 19.431], [5.911, 4.11, 21.42], [7.566, 5.336, 19.75], [2.41, 6.633, 21.614], [5.933, 10.578, 17.54], [4.16, 5.52, 21.904], [0.659, 0.271, 21.89], [7.664, 6.959, 23.424], [9.309, 10.376, 17.772], [9.41, 1.39, 21.604], [9.861, 1.226, 15.417], [6.05, 7.627, 17.188], [9.293, 7.771, 17.644], [4.137, 10.554, 19.845], [4.158, 9.399, 23.362], [4.16, 6.958, 23.427], [0.395, 5.472, 19.698], [5.908, 9.362, 21.408], [4.158, 4.145, 23.373], [9.41, 6.636, 21.602], [4.158, 1.703, 23.419], [9.411, 9.365, 21.406], [5.911, 8.108, 22.994], [2.543, 0.3, 14.201], [4.216, 10.597, 15.296], [2.41, 9.36, 21.408], [7.62, 6.534, 18.093], [9.415, 3.955, 19.296], [9.609, 2.563, 17.76], [2.154, 2.292, 17.527], [0.659, 5.519, 21.903], [9.411, 8.107, 22.989], [0.661, 4.145, 23.375], [0.66, 1.702, 23.421], [0.557, 8.203, 19.401], [2.41, 8.108, 22.995], [2.409, 1.386, 21.602], [2.886, 9.885, 12.377], [4.05, 1.254, 17.091], [9.41, 2.852, 23.002], [5.91, 2.852, 23.0], [1.054, 0.242, 19.747], [2.104, 1.94, 19.488], [7.659, 4.145, 23.376], [1.317, 9.621, 14.93], [2.408, 4.109, 21.419], [2.255, 7.419, 17.744], [7.183, 2.246, 16.331], [4.158, 0.27, 21.888], [0.655, 6.958, 23.424], [5.91, 1.386, 21.606], [7.943, 1.347, 17.983], [0.502, 2.604, 16.272], [7.66, 1.703, 23.422], [2.453, 9.074, 19.179], [2.824, 10.316, 17.676], [7.577, 2.801, 19.287], [9.176, 5.274, 17.722], [0.659, 9.398, 23.361], [0.454, 6.515, 18.062], [7.66, 0.273, 21.889], [7.632, 10.601, 19.719], [4.398, 5.303, 19.594], [5.78, 9.376, 19.286], [2.41, 2.852, 22.998], [4.528, 2.458, 18.742], [6.248, 3.731, 16.042], [4.619, 3.04, 15.922], [6.033, 9.189, 15.616], [1.738, 5.182, 13.883], [8.038, 9.076, 15.061], [8.442, 2.543, 14.194], [0.562, 2.894, 19.833], [1.193, 5.02, 16.648], [6.171, 4.821, 17.487], [4.181, 5.832, 15.298], [9.529, 2.121, 12.365], [7.052, 4.36, 14.675], [8.295, 7.2, 13.819], [6.83, 1.467, 13.203], [9.934, 9.464, 15.893], [0.486, 5.42, 15.035], [3.326, 3.915, 14.339], [10.067, 6.909, 15.08], [4.167, 6.437, 17.722], [10.059, 3.892, 14.979]]}, "notes_on_the_results": {"known_limit": "Where our DFT code holds a lanthanide's 4f shell in the core, it uses pslibrary's PAW files with an added f projector. That projector was set by agreement with VASP, so a repeat in VASP isn't wholly independent. "}, "run_times": ["melt and quench of 2 cells with the learned potential PET-MAD, 64 runs (165 atoms): 2,125 to 6,753 s each on 4 vCPUs (AMD EPYC, Intel Xeon).", "r²SCAN relaxation in our DFT code, 128 runs (165 atoms): 125 to 867 s each on 16 vCPUs (AMD EPYC, Intel Xeon).", "HSE06 single point in our DFT code, 4 runs (165 atoms): 452 to 1,089 s each on 16 vCPUs (AMD EPYC, Intel Xeon)."]}